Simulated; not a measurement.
{"formula": "ScAuZn11", "space_group": "C2/m", "property": "Mössbauer parameters", "of": {"nucleus": "197Au"}, "method": {"name": "r²SCAN", "program": "dft", "known_error": "Those of linear gold(I) were 11 to 38% too small, and those of square-planar gold(III) up to 1.9 mm/s off, most of all where the measured one is near zero."}, "notes": ["Spin–orbit coupling is left out, which can move the gradients at and beside Au. In our tests it moved some heavy elements' by next to nothing, and Bi's in Bi₂Se₃ by over half.", "Where the asymmetry is near 1, the signs and Vzz's axis say little.", "The line was fitted to shifts from −1.47 to +2.45 mm/s, so one outside that range may be further off."], "structure": {"cell": {"a": 5.124, "b": 12.388, "c": 6.695, "beta": 112.41}, "sites": [["Sc", "2a", 0, 0, 0], ["Au", "2c", 0, 0, 0.5], ["Zn", "2d", 0, 0.5, 0.5], ["Zn", "4e", 0.25, 0.25, 0], ["Zn", "8j", 0.0958, 0.3924, 0.2091], ["Zn", "8j", 0.1812, 0.1778, 0.3497]], "relaxed_in": "r²SCAN", "starting_structure": "a calculated one from the Alexandria database"}, "values": {"sites": {"Au": {"isomer_shift_mm_per_s": null, "quadrupole_splitting_mm_per_s": -0.67, "Vzz_1e21_V_per_m2": -5.54, "asymmetry": 0.93, "Vzz_axis": "at 71° to its shortest bond (to Zn)"}}}, "ground_state": {"method": "r²SCAN", "program": "dft", "energy_above_hull_meV_per_atom": 23, "magnetic_order": "none"}, "notes_on_the_results": {"notes": ["The parameters are for atoms at rest. Velocities are for the γ ray of 77.3 keV. The splitting has the sign of eQVzz, for the ground level's tabulated quadrupole moment Q of +547 mb (Stone, IAEA, INDC(NDS)-0833, 2021).", "At Au the isomer shift comes out as +2.77 mm/s.", "At Au, a coarser mesh of k-points changes the quadrupole splitting by 0.04 mm/s.", "By Löwdin's projections in the DFT code, Au's d orbitals hold 9.75 electrons, and dxy + dx²−y² − (dxz + dyz)/2 − dz² is +0.01, with z along the axis of Vzz. These counts move charge from anions to cations, so they compare only between sites with like neighbours, and to about 0.03 electron. A positive imbalance makes Vzz more positive, but uneven p orbitals, which aren't counted, often outweigh it.", "The isomer shift is against a source in Pt, from the density at the nucleus by a straight line that is fitted to the measured shifts of 12 sites. It misses those by nearly a fifth of their range, so the shift isn't given as a value."]}, "run_times": {"this_property": ["r²SCAN single point with electric field gradients (13 atoms, 1,120 k-points): 31 s on 16 vCPUs (Intel Xeon).", "r²SCAN single point with electric field gradients on a coarser k-mesh as a check (13 atoms, 450 k-points): 51 s on 4 vCPUs (Intel Xeon).", "r²SCAN single point (13 atoms, 450 k-points): 26 s on 16 vCPUs (AMD EPYC).", "Together these used 19 vCPU-minutes."]}}